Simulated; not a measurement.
{"series": "Exchange of hydroxide, oxide or water for C₂H₂O₄, to give W(VI) with 3 × oxalate, at a net charge of q", "what_changes": "the net charge q, by protons", "about": "These values are gathered from the members' own records, and the series may have further members that aren't given here. A pair of members is compared in the methods that have both. The methods disagree on it if two put it in opposite orders, each by more than any stated margin, and it's otherwise too close to tell if one is within that margin. Signs are counted likewise. A percentage is null where the mean size is within the margin. Agreement between methods doesn't show that they're right.", "quantities": [{"quantity": "log₁₀ K of exchange, with 12 outer waters", "methods_and_checks": ["Single points in def2-TZVPD and SMD water, with any CCSD(T) in a local approximation (DLPNO) and near its basis limit, on B3LYP-D4's structures and vibrations of the lowest forms that a learned potential proposed, at 25 °C. Any CCSD(T) has ωB97M-V's outer waters. All methods share their arrangements, which scatter by about 6 kJ/mol a solute, so small differences between members may be chance. We found too few measured constants of this sort to check it. As a rough guide, this is the check of our binding constants. Against 553 binding constants that were measured, or follow from measured constants, ωB97M-V's values with 12 outer waters were 2.5 powers of ten off on average (50% of their mean size), with a mean error of +1.8."], "members": [{"member": "q = 0", "note": "[WO₂(C₂HO₄)(C₂H₂O₄)(OH)(H₂O)] + C₂H₂O₄ ⇌ [WO₂(C₂HO₄)₂(C₂H₂O₄)(H₂O)] + H₂O. Its record lists a doubt.", "ωB97M-V": -1.9, "PBE0-D3(BJ)": -1.6, "r²SCAN-D4": -3.3}, {"member": "q = −1", "note": "[WO₂(C₂HO₄)(C₂O₄)(H₂O)]⁻ + C₂H₂O₄ ⇌ [WO(C₂HO₄)(C₂O₄)₂(H₂O)]⁻ + H₂O. Its record lists a doubt.", "ωB97M-V": -0.1, "PBE0-D3(BJ)": -0.6, "r²SCAN-D4": 1.0}, {"member": "q = −2", "note": "[WO₂(C₂HO₄)(C₂O₄)(OH)]²⁻ + C₂H₂O₄ ⇌ [WO(C₂O₄)₃]²⁻ + 2 H₂O.", "ωB97M-V": -4.0, "PBE0-D3(BJ)": -5.6, "r²SCAN-D4": -4.4}], "agreement": {"margin": 0.5, "all methods": {"on_each_member's_sign": {"agree": 2, "disagree": 1}, "on_each_pair's_order": {"agree": 3, "disagree": 0}}, "PBE0-D3(BJ) against ωB97M-V": {"on_each_member's_sign": {"agree": 2, "disagree": 0, "too_close_to_tell": 1}, "on_each_pair's_order": {"agree": 3, "disagree": 0}, "mean_difference": -0.6, "mean_absolute_difference_as_percent_of_the_mean_size": 40.0, "mean_absolute_difference_in_changes_between_members_as_percent_of_their_mean_size": 48.7}, "r²SCAN-D4 against ωB97M-V": {"on_each_member's_sign": {"agree": 2, "disagree": 0, "too_close_to_tell": 1}, "on_each_pair's_order": {"agree": 3, "disagree": 0}, "mean_difference": -0.233, "mean_absolute_difference_as_percent_of_the_mean_size": 48.3, "mean_absolute_difference_in_changes_between_members_as_percent_of_their_mean_size": 64.1}}}, {"quantity": "log₁₀ K of exchange, with no outer waters", "methods_and_checks": ["Single points in def2-TZVPD and SMD water, with any CCSD(T) in a local approximation (DLPNO) and near its basis limit, on B3LYP-D4's structures and vibrations of the lowest forms that a learned potential proposed, at 25 °C. Each species' form was chosen by ωB97M-V, allowing for outer waters, and so needn't be its lowest without them, or in another method. We found too few measured constants of this sort to check it. As a rough guide, this is the check of our binding constants. Against 553 binding constants that were measured, or follow from measured constants, ωB97M-V's values with no outer waters were 9.3 powers of ten off on average (185% of their mean size), with a mean error of +9.3."]}, {"quantity": "the product's shortest bond from the centre to that ligand, in Å", "methods_and_checks": ["B3LYP-D4 in C-PCM water, with no outer waters. Each species' form was chosen by ωB97M-V, allowing for outer waters, and so needn't be its lowest without them, or in another method."], "members": [{"member": "q = 0", "note": "In [WO₂(C₂HO₄)₂(C₂H₂O₄)(H₂O)].", "B3LYP-D4": 1.985}, {"member": "q = −1", "note": "In [WO(C₂HO₄)(C₂O₄)₂(H₂O)]⁻.", "B3LYP-D4": 2.036}, {"member": "q = −2", "note": "In [WO(C₂O₄)₃]²⁻.", "B3LYP-D4": 2.042}]}]}